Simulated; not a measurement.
{"formula": "Y4Ag2AuAl", "space_group": "R-3m", "property": "electric field gradients and quadrupole couplings", "method": {"name": "r²SCAN", "program": "dft", "known_error": "These runs use's own PAW data, which differ from the ground state's."}, "notes": ["The gradients are for atoms at rest. Vzz is the tensor's principal value of largest size. A coupling is the size of eQVzz/h, for the isotope's tabulated quadrupole moment Q (Stone, IAEA, INDC(NDS)-0833, 2021). A site's number counts its element's sites in the structure's order.", "Spin–orbit coupling is left out, which can move the gradients at and beside Au. In our tests it moved some heavy elements' by next to nothing, and Bi's in Bi₂Se₃ by over half."], "caution": "Some of these results are doubtful; see the notes after them.", "values": {"sites": {"Y1": {"Vzz_1e21_V_per_m2": null}, "Y2": {"Vzz_1e21_V_per_m2": -0.2, "asymmetry": 0.0}, "Ag": {"Vzz_1e21_V_per_m2": 0.86, "asymmetry": 0.0}, "Au": {"Vzz_1e21_V_per_m2": 4.73, "asymmetry": 0.0, "Vzz_axis": "along c (towards a neighbouring Y)", "isotope": "197Au", "quadrupole_coupling_size_MHz": 62.6, "highest_NQR_line_MHz": 31.3}, "Al": {"Vzz_1e21_V_per_m2": -0.62, "asymmetry": 0.0, "isotope": "27Al", "quadrupole_coupling_size_MHz": 2.2, "highest_NQR_line_MHz": 0.66}}}, "structure": {"cell": {"a": 5.109, "c": 25.091}, "sites": [["Y", "6c", 0, 0, 0.1218], ["Y", "6c", 0, 0, 0.3726], ["Ag", "6c", 0, 0, 0.2429], ["Au", "3a", 0, 0, 0], ["Al", "3b", 0, 0, 0.5]], "relaxed_in": "r²SCAN", "starting_structure": "a calculated one from the Alexandria database"}, "ground_state": {"method": "r²SCAN", "program": "dft", "energy_above_hull_meV_per_atom": 9, "magnetic_order": "none"}, "notes_on_the_results": {"notes": ["In 10²¹ V/m², Vzz comes out as −0.12 (asymmetry 0.00) at Y1. That isn't given as a value, since it changes much with the k-points.", "By Löwdin's projections in the DFT code, Au's d orbitals hold 9.57 electrons, and dxy + dx²−y² − (dxz + dyz)/2 − dz² is 0.00, with z along the axis of Vzz. These counts move charge from anions to cations, so they compare only between sites with like neighbours, and to about 0.03 electron. A positive imbalance makes Vzz more positive, but uneven p orbitals, which aren't counted, often outweigh it.", "The gradient at Au is less sure than the known error says. Those of linear gold(I) were 11 to 38% too small, and those of square-planar gold(III) up to 1.9 mm/s off, most of all where the measured one is near zero.", "At Y2, Ag and Al, a coarser mesh of k-points may change the gradient by up to a quarter, or by 0.04 × 10²¹ V/m² where it is small."]}, "run_times": {"this_property": ["r²SCAN single point with electric field gradients (8 atoms, 2,048 k-points): 40 s on 4 vCPUs (Intel Xeon).", "r²SCAN single point with electric field gradients on a coarser k-mesh as a check (8 atoms, 1,323 k-points): 57 s on 4 vCPUs (Intel Xeon).", "r²SCAN single point (8 atoms, 500 k-points): 16 s on 4 vCPUs (AMD EPYC).", "Together these used 7.5 vCPU-minutes."]}}